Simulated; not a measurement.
{"formula": "Ti4NbRu", "space_group": "C2/m", "property": "Mössbauer parameters", "of": {"nucleus": "99Ru"}, "method": {"name": "r²SCAN", "program": "dft", "known_error": "In our tests its isomer shifts missed 11 measured ones by 0.06 mm/s on average, of a range of 1.9."}, "notes": ["The parameters are for atoms at rest. Velocities are for the γ ray of 89.4 keV. The coupling is eQVzz, for the excited level's tabulated quadrupole moment Q of +231 mb (Stone, IAEA, INDC(NDS)-0833, 2021).", "The hyperfine field rests on the calculated magnetic order, leaves out its orbital and dipolar parts, which can be as large, and isn't given as a value. In our tests on two oxides, with parallel spins, it was 0.9 and 2.9 times the measured one.", "The isomer shift is against Ru metal, from the density at the nucleus by a straight line that is fitted to the measured shifts of 11 sites. Four of those are complex ions, which we calculated in salts of our own choice. We haven't compared this nucleus's calculated couplings with measured ones.", "The gradients are those of the magnetic state, whose order, uneven filling of the orbitals or slight distortion can give a site a gradient or an asymmetry that the structure's symmetry forbids."], "caution": "The crystal's structure or ground state is in some doubt; see the notes after the results.", "values": {"sites": {"Ru": {"isomer_shift_mm_per_s": 0.17, "quadrupole_coupling_mm_per_s": 0.39, "Vzz_1e21_V_per_m2": 5.06, "asymmetry": 0.57, "Vzz_axis": "towards a neighbouring Ti", "contact_hyperfine_field_T": null}}}, "structure": {"cell": {"a": 9.544, "b": 4.467, "c": 5.612, "beta": 125.23}, "sites": [["Ti", "4i", 0.3135, 0, 0.6722], ["Ti", "4i", 0.3438, 0, 0.1916], ["Nb", "2a", 0, 0, 0], ["Ru", "2c", 0, 0, 0.5]], "relaxed_in": "r²SCAN", "starting_structure": "a calculated one from the Alexandria database"}, "ground_state": {"method": "r²SCAN", "program": "dft", "energy_above_hull_meV_per_atom": 40, "magnetic_order": "ferromagnetic", "kind_of_order_is_decided_in_this_method": false}, "notes_on_the_results": {"notes": ["At Ru the calculation gives a contact hyperfine field of −1.1 T, counted as positive along the crystal's net spin moment.", "By Löwdin's projections, Ru's d orbitals hold 7.43 electrons, and dxy + dx²−y² − (dxz + dyz)/2 − dz² is −0.02, with z along the axis of Vzz. These counts move charge from anions to cations, so they compare only between sites with like neighbours, and to about 0.03 electron. A positive imbalance makes Vzz more positive, but uneven p orbitals, which aren't counted, often outweigh it.", "The remaining notes are on the crystal's structure and ground state.", "The magnetic order is undecided, since the lowest states are too close to rank with confidence. DFT often gives a metal weak moments that the real one lacks, so this one's may not be real."]}, "run_times": {"this_property": ["r²SCAN single point with electric field gradients, 2 runs (6 atoms, spin-polarised): 79 s (1,920 k-points) and 2.6 min (3,888 k-points) on 16 vCPUs (AMD EPYC).", "r²SCAN single point (6 atoms, 972 k-points, spin-polarised): 57 s on 16 vCPUs (AMD EPYC).", "Together these used 79 vCPU-minutes."]}}